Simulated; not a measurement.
{"formula": "Sr6MgRu2O12", "space_group": "C2/m", "property": "lattice thermal conductivity", "of": {"temperature_K": 600}, "method": {"name": "the phonons' Boltzmann equation with three-phonon, four-phonon and isotope scattering but none by spins, and wave-like tunnelling between branches, on forces from r²SCAN", "program": "The DFT code, phono3py 4.13 and FourPhonon 1.3, with our own scripts for the force constants", "known_error": "In our test of r²SCAN near 300 K on 7 crystals with such strongly damped phonons, it was typically a factor of 1.4 from the measured value, and mostly too low. None of those was a metal or a magnet, or held hydrogen."}, "notes": ["The crystal is taken as perfectly ordered, and any mixing of its elements on one kind of site, as in a solid solution, would usually lower the conductivity, and greatly if their masses differ widely.", "The conductivity is a mean over directions, for the perfect lattice as it is at 0 K, whether or not that survives to this temperature.", "The force constants were fitted to the forces in 70 randomly displaced supercells, with Born charges found by perturbation theory with PBEsol+U, on the crystal as relaxed in that, with a U of 3.5 eV on Ru.", "The forces are those of the antiferromagnetic state that was calculated, at 0 K. Heat that the spins carry is left out, and so is their scattering of phonons. That scattering would lower the lattice's part, above all where the spins are disordered. In our test at 300 K, MnF₂, MnO and MnTe, and NiO and Fe₂O₃ with a U, came out at 0.7 to 1.4 times their measured conductivities, but Cr₂O₃ at 3.4 times.", "The strongest bonds set the cubic forces' share, which says little of a loosely held atom.", "The carriers' medians are weighted by the heat that each mode carries, and that of the free path needn't be the product of the other two. These medians follow whichever modes still carry the heat, so more scattering can raise them.", "Branches are counted from the lowest at each wavevector.", "The phonons' mesh has 294 wavevectors, and a listed mode's share of the heat is that of all its equivalent wavevectors together. The modes nearest Γ also stand for the longer waves that the mesh misses, so their shares, and those of the lowest frequencies, depend on the mesh. The four-phonon rates are sampled at random, so the lifetime and share of a mode that is scattered mostly that way can be far off.", "Tunnelling between branches is in the conductivity, and is left out of the shares of the heat and of the medians.", "This cell is nearly made up of copies of a smaller one, whose branches it folds together, so tunnelling's share isn't settled. In our test, on structures that a learned potential relaxed and with its forces, practically pure MgO, Si and AlN in cells of 16 to 64 atoms got 11 to 25% less conductivity than in their own cells, and up to 22% of it counted as tunnelling, against under 1%.", "An element's sites are numbered in the order in which the structure lists them.", "The heat capacity and the diffusivity too are the vibrations' alone.", "Wavevectors q are in the reciprocal axes of the conventional cell.", "The remaining notes are on the crystal's structure and ground state.", "r²SCAN can choose the wrong magnetic order, or give one to a crystal that really has none."], "caution": "Some of these results are doubtful; see the notes after them.", "structure": {"cell": {"a": 16.541, "b": 5.516, "c": 6.903, "beta": 113.54}, "sites": [["Sr", "4i", 0.1128, 0, 0.7081], ["Sr", "4i", 0.2084, 0, 0.2913], ["Sr", "4i", 0.4512, 0, 0.7107], ["Mg", "2a", 0, 0, 0], ["Ru", "4i", 0.334, 0, 0.001], ["O", "4e", 0.25, 0.25, 0], ["O", "4i", 0.057, 0, 0.3317], ["O", "4i", 0.281, 0, 0.6839], ["O", "4i", 0.3853, 0, 0.315], ["O", "8j", 0.086, 0.2585, -0.0002]], "relaxed_in": "r²SCAN", "starting_structure": "a guess, made by putting other elements into another crystal's structure, and relaxing or resizing it with learned potentials"}, "values": {"conductivity_W_per_m_K": 1.9, "conductivity_by_axis_W_per_m_K": {"a": 1.8, "b": 2.1, "c": 1.9}, "isotopically_pure_conductivity_W_per_m_K": 1.9, "conductivity_in_100_nm_grains_W_per_m_K": 1.7, "conductivity_by_axis_within_one_100_nm_grain_W_per_m_K": {"a": 1.6, "b": 1.9, "c": 1.6}, "frequency_below_which_heat_is_carried_in_100_nm_grains_cm-1": {"50%": 65, "90%": 433}, "percent_of_heat_by_the_lowest_three_branches_in_100_nm_grains": 62, "lattice_thermal_diffusivity_mm2_per_s": 0.67, "isochoric_heat_capacity_MJ_per_m3_K": 2.84, "heat_carriers": {"median_free_path_nm": 13, "median_speed_km_per_s": 3.3, "median_lifetime_ps": 4.0, "percent_of_heat_capacity_that_carries_half_the_heat": 0.46}, "frequency_below_which_heat_is_carried_cm-1": {"50%": 54, "90%": 393}, "percent_of_heat_by_frequency_cm-1": {"0 to 100": 71, "100 to 200": 12, "200 to 300": 3, "300 to 400": 4, "400 to 500": 2, "500 to 600": 4, "over 600": 4}, "percent_of_heat_by_branch": {"1": 22, "2": 30, "3": 16, "4": 1, "5": 2, "6": 1, "7 to 63": 28}, "modes_that_carry_the_most_heat": [{"branch": 3, "at": "q = (1/3, 0, −1/7)", "equivalent_wavevectors": 2, "frequency_cm-1": 50, "speed_km_per_s": 6.0, "lifetime_ps": 8.4, "percent_of_heat": 3.8}, {"branch": 1, "at": "q = (0, 0, 1/7)", "equivalent_wavevectors": 2, "frequency_cm-1": 25, "speed_km_per_s": 3.3, "lifetime_ps": 24, "percent_of_heat": 3.3}, {"branch": 3, "at": "q = (0, 0, 1/7)", "equivalent_wavevectors": 2, "frequency_cm-1": 48, "speed_km_per_s": 6.2, "lifetime_ps": 6.8, "percent_of_heat": 3.3}, {"branch": 2, "at": "q = (0, 0, 1/7)", "equivalent_wavevectors": 2, "frequency_cm-1": 26, "speed_km_per_s": 3.4, "lifetime_ps": 23, "percent_of_heat": 3.2}, {"branch": 3, "at": "q = (1/3, 0, 0)", "equivalent_wavevectors": 2, "frequency_cm-1": 45, "speed_km_per_s": 5.9, "lifetime_ps": 7.1, "percent_of_heat": 3.0}, {"branch": 3, "at": "q = (0, 1/7, 0)", "equivalent_wavevectors": 2, "frequency_cm-1": 52, "speed_km_per_s": 5.7, "lifetime_ps": 5.4, "percent_of_heat": 2.8}, {"branch": 1, "at": "q = (0, 1/7, 0)", "equivalent_wavevectors": 2, "frequency_cm-1": 30, "speed_km_per_s": 3.5, "lifetime_ps": 14, "percent_of_heat": 2.7}, {"branch": 2, "at": "q = (1/3, 0, 0)", "equivalent_wavevectors": 2, "frequency_cm-1": 28, "speed_km_per_s": 3.7, "lifetime_ps": 16, "percent_of_heat": 2.7}], "heat_capacity_weighted_anharmonic_linewidth_percent_of_frequency": 7.0, "cubic_forces_at_classical_thermal_displacements_percent_of_harmonic": 21, "four_phonon_percent_of_heat_carrying_phonons_scattering": 20, "tunnelling_percent_of_conductivity": null}, "ground_state": {"method": "r²SCAN", "program": "dft", "energy_above_hull_meV_per_atom": 0, "magnetic_order": "antiferromagnetic"}, "notes_on_the_results": {"notes": ["The conductivity would be 26% higher without four-phonon scattering, and unchanged in the relaxation-time approximation.", "Our own correction for the longest sound waves, which phono3py's mesh samples poorly, gives 12% of the conductivity.", "The grains' walls are taken to scatter every phonon. The conductivity in grains includes 0.61 W/(m K) of tunnelling, which was calculated again with the walls' scattering added to the modes' widths. The values by axis within one grain include tunnelling.", "Tunnelling isn't calculated again for the mean values without four-phonon scattering and with one isotope of each element, but is held at 0.61 W/(m K).", "By the fitted force constants, the lowest optical mode at Γ is 86 cm⁻¹, moving the atoms mostly along b, with 76% of its kinetic energy on Sr (76% on Sr3) and 24% on O (17% on O2); and the lowest mode of the waves that double the cell, at the zone-boundary point q = (1, 0, 0), is 65 cm⁻¹, moving the atoms mostly along c, with 53% of its kinetic energy on Sr (38% on Sr2), 26% on Ru and 20% on O. A mode can be low because its atoms are heavy, so these shares needn't show which atom is held most loosely.", "At 600 K its phonons are strongly damped. Heat then also shifts their frequencies, which is left out, and can change the value by a third or more.", "A separate calculation of its harmonic spectrum, by frozen waves, found no imaginary mode at its own wavevectors.", "The remaining notes are on the crystal's structure and ground state.", "Without a U, the gap in r²SCAN of a compound with moments on an open d shell can be several times too narrow.", "The ground state leaves out spin–orbit coupling, which is strong on Ru, and can change or remove the moments, and with them the order and any gap."]}, "run_times": {"this_property": ["Drawing of randomly displaced supercells: 2 s on 4 vCPUs (AMD EPYC).", "r²SCAN single point, 74 runs (spin-polarised): from 18 s (63 atoms, 6 k-points) to 82 s (105 atoms, 12 k-points) on 16 vCPUs (AMD EPYC), summing to 46 min.", "PBEsol+U single point (21 atoms, 32 k-points, spin-polarised): 27 s on 4 vCPUs (AMD EPYC).", "PBEsol+U single point (21 atoms, 144 k-points, spin-polarised): 24 s on 16 vCPUs (AMD EPYC).", "PBEsol+U relaxation (21 atoms, 32 k-points, spin-polarised, 5 steps): 17 s on 16 vCPUs (AMD EPYC).", "PBEsol+U single point with band energies, 3 runs (21 atoms, 144 k-points, spin-polarised): from 29 s (bands at 10 k-points) to 43 s (bands at 86 k-points) on 16 vCPUs (AMD EPYC), summing to 1.8 min.", "PBEsol+U DFPT permittivity and Born charges with their ground state (21 atoms, 72 k-points, further k-points of its own for the field's response, spin-polarised): 91 s on 16 vCPUs (AMD EPYC).", "phono3py and FourPhonon, phonon Boltzmann transport with three-phonon scattering and randomly sampled four-phonon processes, after a fit of force constants to given forces (21 atoms, 294 three-phonon q-points): 5.2 min on 16 vCPUs (Intel Xeon).", "Together these used 15 vCPU-hours."]}}